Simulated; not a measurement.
{"formula": "TaNiIr", "space_group": "C2/m", "property": "electric field gradients and quadrupole couplings", "method": {"name": "r²SCAN", "program": "our DFT code", "known_error": "These runs use's own PAW data, which differ from the ground state's."}, "notes": ["The gradients are for atoms at rest. Vzz is the tensor's principal value of largest size. A coupling is the size of eQVzz/h, for the isotope's tabulated quadrupole moment Q (Stone, IAEA, INDC(NDS)-0833, 2021). A site's number counts its element's sites in the structure's order.", "Spin–orbit coupling is left out, which can move the gradients at and beside Ta and Ir. In our tests it moved some heavy elements' by next to nothing, and Bi's in Bi₂Se₃ by over half."], "caution": "Some of these results are doubtful; see the notes after them.", "values": {"sites": {"Ta": {"Vzz_1e21_V_per_m2": -5.16, "asymmetry": 0.13, "isotope": "181Ta", "quadrupole_coupling_size_MHz": 396, "highest_NQR_line_MHz": 84.7}, "Ni1": {"Vzz_1e21_V_per_m2": 1.25, "asymmetry": 0.32, "isotope": "61Ni", "quadrupole_coupling_size_MHz": 4.9, "highest_NQR_line_MHz": 2.49}, "Ni2": {"Vzz_1e21_V_per_m2": -3.84, "asymmetry": 0.27, "isotope": "61Ni", "quadrupole_coupling_size_MHz": 15.0, "highest_NQR_line_MHz": 7.61}, "Ir": {"Vzz_1e21_V_per_m2": 5.25, "asymmetry": 0.64, "Vzz_axis": "along b", "isotope": "191Ir", "quadrupole_coupling_size_MHz": 104, "highest_NQR_line_MHz": 55.2}}}, "structure": {"cell": {"a": 8.457, "b": 3.918, "c": 5.351, "beta": 104.81}, "sites": [["Ta", "4i", 0.3547, 0, 0.1937], ["Ni", "2a", 0, 0, 0], ["Ni", "2c", 0, 0, 0.5], ["Ir", "4i", 0.3255, 0, 0.6888]], "relaxed_in": "r²SCAN", "starting_structure": "a calculated one from the Alexandria database"}, "ground_state": {"method": "r²SCAN", "program": "our DFT code", "energy_above_hull_meV_per_atom": 41, "magnetic_order": "none"}, "notes_on_the_results": {"notes": ["By Löwdin's projections in our DFT code, Ir's d orbitals hold 7.94 electrons, and dxy + dx²−y² − (dxz + dyz)/2 − dz² is −0.01, with z along the axis of Vzz. These counts move charge from anions to cations, so they compare only between sites with like neighbours, and to about 0.03 electron. A positive imbalance makes Vzz more positive, but uneven p orbitals, which aren't counted, often outweigh it.", "The gradient at Ir is less sure than the known error says.", "The gradient at Ni1 and Ni2 is less sure than the known error says. In our repeats of gradients over 0.3 × 10²¹ V/m² that passed our other checks, our DFT code's and VASP's sizes differed by over a quarter at 17 of 48 sites of Ni, against 4% of the sites of most other elements.", "At Ta, Ni1 and Ni2, a coarser mesh of k-points may change the gradient by up to a quarter, or by 0.04 × 10²¹ V/m² where it is small."]}, "run_times": {"this_property": ["Our DFT code, r²SCAN single point with electric field gradients (6 atoms, 4,500 k-points): 62 s on 16 vCPUs (Intel Xeon).", "Our DFT code, r²SCAN single point with electric field gradients on a coarser k-mesh as a check (6 atoms, 2,160 k-points): 2.5 min on 4 vCPUs (Intel Xeon).", "Our DFT code, r²SCAN single point (6 atoms, 972 k-points): 93 s on 4 vCPUs (Intel Xeon).", "Together these used 33 vCPU-minutes."]}}